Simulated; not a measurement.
{"formula": "CaY2Sc", "space_group": "R3m", "property": "plasma frequency and Fermi velocity", "method": {"name": "r²SCAN", "program": "The DFT code and BoltzTraP2 26.3.1", "known_error": "In our tests on 28 metals, its plasma frequencies missed the measured ones by 13% in the median and were mostly too high, most of all in the magnets Fe and FeSn, at 1.7 and 2.6 times the measured."}, "notes": ["BoltzTraP2 interpolated the bands from 170 irreducible k-points. The sums over the Fermi surface are at 300 K, without spin–orbit coupling. The plasma frequency is Drude's, unscreened. All electrons are taken to have one mean free path λ, which isn't calculated. Correlations that make electrons heavier are left out.", "These are the figures of the magnetic order that is given, and can change much with that order.", "The remaining notes are on the crystal's structure and ground state.", "r²SCAN can give a metal moments that are too large, or that the real one lacks, and can choose the wrong order."], "values": {"plasma_frequency_eV": 1.88, "rms_fermi_velocity_1e5_m_per_s": 2.37, "resistivity_times_mean_free_path_1e-16_ohm_m2": 36.6, "lowest_plasma_frequency_eV": 1.84, "highest_plasma_frequency_eV": 1.9, "resistivity_times_mean_free_path_along_best_axis_1e-16_ohm_m2": 35.3, "resistivity_times_mean_free_path_along_worst_axis_1e-16_ohm_m2": 39.5, "spin_polarisation_of_current_percent": -25}, "structure": {"cell": {"a": 3.579, "c": 35.693}, "sites": [["Ca", "3a", 0, 0, 0], ["Y", "3a", 0, 0, 0.2442], ["Y", "3a", 0, 0, 0.4255], ["Sc", "3a", 0, 0, 0.835]], "relaxed_in": "r²SCAN", "starting_structure": "a calculated one from the Alexandria database"}, "ground_state": {"method": "r²SCAN", "program": "dft", "energy_above_hull_meV_per_atom": 109, "magnetic_order": "ferrimagnetic", "kind_of_order_is_decided_in_this_method": false}, "notes_on_the_results": {"notes": ["The plasma frequency is 1.90 eV in the ab plane and 1.84 along c, with a root mean square of 1.88.", "The resistivity times λ is 35.3 × 10⁻¹⁶ Ω m² in the ab plane and 39.5 along c, with a harmonic mean of 36.6.", "The mean plasma frequency is 1.15 eV for the majority spin and 1.49 eV for the minority spin, which add in squares. In these sums the two spins have 0.21 and 0.59 states per eV and atom, with root-mean-square velocities of 2.83 and 2.18 × 10⁵ m/s. With one relaxation time, the current's spin polarisation is 25%, in favour of the minority spin."]}, "run_times": {"this_property": ["r²SCAN single point with band energies, 3 runs (4 atoms, 2,048 k-points, spin-polarised): from 74 s (bands at 72 k-points) to 91 s (bands at 320 k-points) on 16 vCPUs (Intel Xeon), summing to 4.0 min.", "BoltzTraP2, band interpolation and Boltzmann transport, 2 runs (4 atoms, 11 bands): 4 s (72 irreducible k-points) and 4 s (170 irreducible k-points) on 4 vCPUs (AMD EPYC).", "Together these used 65 vCPU-minutes."]}}